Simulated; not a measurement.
{"formula": "Hg3OsF6", "space_group": "C2/m", "property": "Mössbauer parameters", "of": {"nucleus": "189Os"}, "method": {"name": "r²SCAN+rVV10", "program": "dft", "known_error": "These runs use the DFT code's usual PAW data, as the ground state did."}, "notes": ["The parameters are for atoms at rest. Velocities are for the γ ray of 36.2 keV. The coupling is eQVzz, for the ground level's tabulated quadrupole moment Q of +860 mb (Stone, IAEA, INDC(NDS)-0833, 2021).", "The hyperfine field rests on the calculated magnetic order, leaves out its orbital and dipolar parts, which can be as large, and isn't given as a value. It has hardly been tested at this nucleus, and may be several times off.", "The isomer shift is against a source of ¹⁸⁹Ir, from the density at the nucleus by a straight line that is fitted to the measured shifts of 5 sites. So few sites, none of them in an alloy, make the known error itself unsure, and three of them are complex ions, which we calculated in salts of our own choice. We haven't compared this nucleus's calculated couplings with measured ones.", "Spin–orbit coupling is left out, which can move the gradients at and beside Hg and Os. In our tests it moved some heavy elements' by next to nothing, and Bi's in Bi₂Se₃ by over half.", "The gradients are those of the magnetic state, whose order, uneven filling of the orbitals or slight distortion can give a site a gradient or an asymmetry that the structure's symmetry forbids.", "The gradient at Os depends on how its open d shell is filled, which spin–orbit coupling, left out here, can change. In our tests on four salts of Fe with nearly degenerate d orbitals, the splittings were mostly 1.6 to 3 times too large.", "The remaining notes are on the crystal's structure and ground state.", "Without a U, r²SCAN+rVV10 can turn an insulating oxide or halide with moments into a metal.", "The magnetic orders were compared without spin–orbit coupling, which is strong on Os, and can change which is lowest.", "r²SCAN+rVV10 can give a metal moments that are too large, or that the real one lacks, and can choose the wrong order."], "caution": "The crystal's structure or ground state is in some doubt; see the notes after the results.", "structure": {"cell": {"a": 5.072, "b": 8.645, "c": 7.373, "beta": 93.36}, "sites": [["Hg", "2a", 0, 0, 0], ["Hg", "4g", 0, 0.3333, 0], ["Os", "2c", 0, 0, 0.5], ["F", "4i", 0.2887, 0, 0.3488], ["F", "8j", 0.1617, 0.1524, 0.6533]], "relaxed_in": "r²SCAN+rVV10", "starting_structure": "a calculated one from the Alexandria database"}, "values": {"sites": {"Os": {"isomer_shift_mm_per_s": 0.28, "quadrupole_coupling_mm_per_s": -2.22, "Vzz_1e21_V_per_m2": -3.11, "asymmetry": 0.08, "Vzz_axis": "along c", "contact_hyperfine_field_T": null}}}, "ground_state": {"method": "r²SCAN+rVV10", "program": "dft", "energy_above_hull_meV_per_atom": 26, "magnetic_order": "antiferromagnetic", "kind_of_order_is_decided_in_this_method": false}, "notes_on_the_results": {"notes": ["At Os the calculation gives a contact hyperfine field of size 130.6 T.", "By Löwdin's projections in the DFT code, Os's d orbitals hold 5.36 electrons, and dxy + dx²−y² − (dxz + dyz)/2 − dz² is +0.02, with z along the axis of Vzz. These counts move charge from anions to cations, so they compare only between sites with like neighbours, and to about 0.03 electron. A positive imbalance makes Vzz more positive, but uneven p orbitals, which aren't counted, often outweigh it.", "The remaining notes are on the crystal's structure and ground state.", "The crystal's relaxation began in space group P-31m with 10 atoms in the primitive cell, and didn't keep that symmetry.", "The magnetic order is undecided, since the lowest states are too close to rank with confidence."]}, "run_times": {"this_property": ["r²SCAN+rVV10 single point with electric field gradients (20 atoms, 672 k-points, spin-polarised): 2.0 min on 16 vCPUs (Intel Xeon).", "r²SCAN+rVV10 single point with electric field gradients on a coarser k-mesh as a check (20 atoms, 288 k-points, spin-polarised): 40 s on 16 vCPUs (Intel Xeon).", "r²SCAN+rVV10 single point (20 atoms, 324 k-points, spin-polarised): 2.0 min on 16 vCPUs (Intel Xeon).", "Together these used 76 vCPU-minutes."]}}